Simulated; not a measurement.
{"material": "anatase TiO₂ with 2 In for Ti and 1 W for Ti in 8 formula units, in the lowest arrangement found, stress-free", "wanted": "its permittivity, soft modes and gap, as a capacitor's dielectric", "series": ["anatase TiO₂ with 2 In for Ti in 8 formula units, made neutral, in the lowest arrangement found, stress-free: what makes it neutral changes", "anatase TiO₂ with 2 M for Ti and 1 W for Ti in 8 formula units, in the lowest arrangement found, stress-free: M changes", "anatase TiO₂ with 2 In for Ti and 1 M for Ti in 8 formula units, in the lowest arrangement found, stress-free: M changes", "anatase TiO₂ with n times 2 In for Ti and 1 W for Ti, in the lowest arrangement found, stress-free: the share changes"], "method": "Plane-wave PAW DFT in VASP 6.6.1 (a patched build, r10), at 0 K and without spin, in a neutral periodic cell, Ti₅In₂WO₁₆. It has a cutoff of 600 eV, mostly the GW potentials, a correction for Pulay stress, and 8 k-points, moved a quarter of a step off Γ. The learned potential PET-MAD relaxed all 6 distinct arrangements of the added and missing atoms. It then searched for distortions from 190 shaken starts, and PBEsol relaxed its lowest 2 minima and went on from the lowest. The arrangements had two searches, of which the second and longer favoured symmetric ones, and replaced the first only if PBEsol put it 3 meV per formula unit lower. As the cell repeats, its added In and W atoms form endless sheets of sites under 4 Å apart. Each functional relaxed the atoms and the lattice itself, and went on downhill wherever a vibration at Γ was unstable, alone or with a strain, whose stiffness was taken from the learned potential. So only distortions with this cell's period were tried. Force constants are by central differences: along all 69 directions in PBEsol, and along the soft and polar ones (20 in r²SCAN+rVV10 and 20 in the LDA) in the others, with PBEsol's between the rest. Optical permittivities and Born charges are by perturbation theory, which VASP doesn't have for meta-GGAs. So each permittivity that is labelled r²SCAN+rVV10 has that functional's structure and forces, but PBEsol's optical part and Born charges on that structure. For fields of 1 MV/cm, the atoms are relaxed at fixed strain under the field's forces on their zero-field Born charges, with the symmetry that the field leaves. Gaps are on a finer mesh through Γ. A hybrid's is for the r²SCAN+rVV10 structure, as PBEsol's gap there plus the hybrid's change from it on a coarse mesh. The dielectric-dependent hybrid is PBE0 with its share of exact exchange set to 1 over PBEsol's mean optical permittivity there.", "definitions": "Permittivities are relative and at fixed strain, for one domain with classical ions at 0 K, and have no part from moving walls, hopping defects or carriers. a, b and c are the conventional axes of the ideal anatase structure, as this cell deforms them. Where it shears them, values along a, b and c are along the three perpendicular directions that lie nearest to them. A mean is a third of the trace. A numerical range is for every force constant being 0.1 eV/Å² stiffer or softer, and a permittivity is given as over a value where a direction that carries a dipole is too flat to resolve. The permittivity between two fields is the change in electric displacement over the change in field, each applied to the relaxed cell. An axis's soft mode is the lowest transverse vibration that gives at least a tenth of the ions' permittivity along it, or else the one that gives most. Where several give about a tenth, a slight change in the forces can change which that is. A negative frequency is an imaginary one. A polar distortion is one that allows a polarisation which the ions on their ideal sites wouldn't, and may be only a dopant's off-centring. Shifts are from the nearest ideal sites, less the anions' mean shift. Their polarisation has no part from the electrons, and includes that of the atoms that move around a dopant or vacancy, which isn't ferroelectricity. Space groups hold within 0.012 Å, and coordinations are Hoppe's effective ones. A cell's framework is the bonds of the cations on Ti's sites, up to 1.3 times each one's mean length. The cell counts as its phase while it keeps most of the ideal framework's bonds, gains few others, and keeps roughly its shape, so it may be tilted, distorted, or rebuilt around a dopant.", "known_errors": ["Against measurements, where the first method is judged by marks that were set beforehand. In these checks alone, a cell with any polar distortion counts as having a 1/ε of 0, since none of the measured crystals is ferroelectric.", "1/ε of rutile, anatase, SnO₂ and GeO₂ at room temperature, in r²SCAN+rVV10, PBEsol and the LDA: 7 values are off by a mean 27%, 31% and 21%, or with signs −23%, −31% and −19% (mark 20%). That misses.", "1/ε of rutile, titanates and BaZrO₃ under 50 K, in r²SCAN+rVV10, PBEsol and the LDA: 6 values are off by a mean 32%, 49% and 31%, or with signs −27%, −49% and −2.7% (mark 20%). That misses.", "1/ε between undoped oxides or their axes, in r²SCAN+rVV10, PBEsol and the LDA: 20 changes are off by 23%, 24% and 26% of their mean size (mark 50%); the sign is right in 20, 20 and 20 of 20 (mark 80%). That passes. Scored again afterwards, with each polar cell's own permittivity: 20 changes are off by 24%, 26% and 26% of their mean size; the sign is right in 20, 19 and 20 of 20.", "1/ε with doping or alloying, in rutile, perovskites and MgO, where Al in rutile has only a sign, in r²SCAN+rVV10, PBEsol and the LDA: 7 changes are off by 132%, 122% and 136% of their mean size (mark 50%); the sign is right in 8, 5 and 7 of 10 (mark 80%). That misses. Scored again afterwards, with each polar cell's own permittivity: 7 changes are off by 62%, 72% and 63% of their mean size; the sign is right in 8, 6 and 7 of 10.", "SrTiO₃'s permittivity between ±1 MV/cm at room temperature, from a fit that is probably extrapolated, and which of two directions in rutile a field lowers more, in r²SCAN+rVV10, PBEsol and the LDA: 1 value is off by 39%, 54% and 17%, or with signs 39%, 54% and 17% (mark 30%); the sign is right in 1, 1 and 1 of 1 (mark 100%). That misses.", "Undoped oxides' soft modes at room temperature, in r²SCAN+rVV10, PBEsol and the LDA: 11 values are off by a mean 17%, 27% and 15%, or with signs −14%, −27% and −9% (mark 15%). That misses.", "Undoped oxides' lattice constants at room temperature, in r²SCAN+rVV10, PBEsol and the LDA: 12 values are off by a mean 0.2%, 0.3% and 1.2%, or with signs −0.2%, −0.3% and −1.2% (mark 0.5%). That passes.", "Undoped oxides' optical permittivity, which for the first method is PBEsol's on its structure, in r²SCAN+rVV10, PBEsol and the LDA: 7 values are off by a mean 15%, 16% and 15%, or with signs 15%, 16% and 15% (mark 10%). That misses.", "Undoped oxides' gaps, mostly optical ones, in HSE06, the dielectric-dependent hybrid, r²SCAN+rVV10, PBEsol and the LDA: 18 values are off by a mean 8%, 6%, 29%, 42% and 40%, or with signs −2.6%, 3.0%, −29%, −42% and −40% (mark 10%); 11 changes are off by 38%, 20%, 38%, 48% and 43% of their mean size (mark 50%); the sign is right in 10, 11, 10, 9 and 10 of 11 (mark 80%). That passes.", "A ferroelectric cell's permittivity is that of one frozen domain. So a dopant or strain that makes it more polar can lower it here, and yet raise it at room temperature, by bringing the Curie point nearer. No such permittivity has a check against measurements.", "A finer k-mesh moved a soft mode's force constant by up to 0.1 eV/Å² in rutile, anatase and SrTiO₃, which is about 3% of a permittivity of 100, and 30% of one of 1,000. Equivalent axes can differ by as much. Four cases were repeated whole on finer meshes, which moved their gaps by under 1%.", "In the first 63 repeats in Quantum ESPRESSO, with other potentials, PBEsol's 1/ε differed by a median 3%. Soft crystals differed more: KTaO₃'s permittivity was about 330 here and 2,500 there, and BaO's 109 and 75.", "A doped cell is one arrangement, and not an average over them. So the arrangement, and the cell's shape, can decide the sign of a change, and of a trend with the share.", "The learned potential slightly favours polar forms. Of the first 135 cells that were searched again from another seed, two ended lower, by 1 and 4 meV per formula unit. "], "doubts": ["Some of these results are doubtful; see the notes after them."], "static_permittivity_along_a_b_c": {"PBEsol": [67.9, 40.0, 20.5], "LDA": [60.2, 50.5, 18.9]}, "mean_static_permittivity": {"PBEsol": 42.8, "LDA": 43.2}, "principal_static_permittivities": {"PBEsol": [18.7, 41.1, 68.5], "LDA": [17.8, 51.6, 60.2]}, "optical_permittivity_along_a_b_c": {"PBEsol": [5.65, 5.82, 5.48], "LDA": [5.72, 5.95, 5.5]}, "along a (the most polarisable axis in PBEsol)": {"static_permittivity's_numerical_range": {"PBEsol": [61.9, 78.5], "LDA": [55.0, 70.3]}, "permittivity_between_fields_of_±1_MV_per_cm": {"PBEsol": 74.8, "LDA": 53.6}, "polarisation_gained_in_each_field_uC_per_cm2": {"PBEsol": [3.89, 9.17], "LDA": [4.17, 5.13]}, "energy_stored_in_each_field_J_per_cm3": {"PBEsol": [1.74, 3.4], "LDA": [1.92, 2.44]}}, "soft_mode_along_a_b_c_per_cm": {"PBEsol": [44, 110, 330], "LDA": [42, 130, 390]}, "its_share_of_the_ions'_permittivity": {"PBEsol": [0.33, 0.13, 0.11], "LDA": [0.32, 0.29, 0.12]}, "the_cell's_lowest_and_highest_optical_vibration_per_cm": {"PBEsol": [40, 886]}, "gap_eV": {"PBEsol": 2.23, "LDA": 2.16, "HSE06": 3.74, "dielectric-dependent hybrid": 3.79}, "dielectric-dependent_hybrid's_share_of_exact_exchange": 0.176, "space_group": {"r²SCAN+rVV10": "P1, with a polar distortion", "PBEsol": "P1, with a polar distortion", "LDA": "P1, with a polar distortion"}, "a_b_c_A": {"PBEsol": [3.852, 3.835, 10.004], "LDA": [3.819, 3.796, 9.937]}, "angles_deg": {"PBEsol": [90.2, 90.6, 90.0], "LDA": [90.3, 90.5, 90.0]}, "volume_per_formula_unit_A3": {"PBEsol": 36.94, "LDA": 36.01}, "mean_polar_shift_of_Ti_along_a_b_c_A": {"PBEsol": [0.03, 0.033, -0.016], "LDA": [0.017, 0.02, -0.014]}, "polarisation_of_the_ions'_shifts_by_formal_charges_uC_per_cm2": {"PBEsol": 6.3, "LDA": 5.0}, "changes": {"from": "anatase TiO₂, stress-free", "1000 over the mean static permittivity": {"PBEsol": 4.1, "LDA": 0.8, "methods_agree_on_the_sign": "no"}, "the permittivity between fields of ±1 MV/cm along the most polarisable axis": {"PBEsol": 12.2, "LDA": 0.5, "methods_agree_on_the_sign": "too close to tell"}, "the gap, in eV": {"PBEsol": 0.09, "LDA": 0.05, "HSE06": 0.05, "dielectric-dependent hybrid": 0.29, "methods_agree_on_the_sign": "yes"}}, "notes_on_the_results": {"doubts": ["In PBEsol a field of 1 MV/cm seems to switch the cell to another polarisation or form, which may even lie slightly lower, so the permittivity between the fields includes that jump, and may not be reversible.", "In r²SCAN+rVV10, PBEsol and the LDA the cell is polar, so its permittivity may be a frozen ferroelectric's, and far from that at room temperature."]}, "run_times": ["a search with the learned potential PET-MAD (24 atoms): 126 s on 16 vCPUs (Intel Xeon).", "a search with the learned potential PET-MAD (24 atoms): 233 s on 32 vCPUs (AMD EPYC).", "PBEsol relaxation in VASP, 3 runs (24 atoms): 262 to 458 s each on 16 vCPUs (AMD EPYC, Intel Xeon).", "PBEsol forces on displaced atoms in VASP, 6 runs (24 atoms): 952 to 1,410 s each on 16 vCPUs (AMD EPYC, Intel Xeon).", "r²SCAN+rVV10 relaxation in VASP, 4 runs (24 atoms): 309 to 1,685 s each on 16 vCPUs (AMD EPYC, Intel Xeon).", "PBEsol permittivity and Born charges by perturbation theory in VASP, 2 runs (24 atoms): 896 to 2,089 s each on 16 vCPUs (AMD EPYC).", "r²SCAN+rVV10 forces on displaced atoms in VASP, 8 runs (24 atoms): 633 to 1,290 s each on 16 vCPUs (AMD EPYC).", "r²SCAN+rVV10 relaxation under constant forces in VASP, 2 runs (24 atoms): 1,120 to 1,397 s each on 16 vCPUs (AMD EPYC).", "r²SCAN+rVV10 levels on a fine mesh in VASP (24 atoms): 840 s on 16 vCPUs (AMD EPYC).", "PBEsol relaxation under constant forces in VASP, 2 runs (24 atoms): 430 to 431 s each on 16 vCPUs (AMD EPYC, Intel Xeon).", "PBEsol levels on a fine mesh in VASP, 2 runs (24 atoms): 324 to 395 s each on 16 vCPUs (AMD EPYC, Intel Xeon).", "LDA relaxation in VASP (24 atoms): 545 s on 16 vCPUs (AMD EPYC).", "LDA forces on displaced atoms in VASP, 4 runs (24 atoms): 135 to 862 s each on 16 vCPUs (AMD EPYC, Intel Xeon).", "LDA permittivity and Born charges by perturbation theory in VASP (24 atoms): 1,611 s on 16 vCPUs (Intel Xeon).", "LDA relaxation under constant forces in VASP, 2 runs (24 atoms): 246 to 320 s each on 16 vCPUs (AMD EPYC).", "LDA levels on a fine mesh in VASP (24 atoms): 349 s on 16 vCPUs (Intel Xeon).", "HSE06 single point in VASP (24 atoms): 897 s on 32 vCPUs (Intel Xeon).", "dielectric-dependent hybrid single point in VASP (24 atoms): 454 s on 32 vCPUs (Intel Xeon).", "r²SCAN+rVV10 permittivity and Born charges in finite fields in VASP (24 atoms): 3,570 s on 32 vCPUs (AMD EPYC)."]}